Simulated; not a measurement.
{"property": "formation energy and charge levels of a defect in a 2D semiconductor or insulator", "host": "monolayer WTe₂ (2H)", "formula": "WTe2", "defect": "the atoms of O₂ on a site of Te", "symbol": "O₂_Te", "series": ["Groups on a site of Te, in monolayer WTe₂, with what is put in changing", "Monolayers with O₂ on the site of an anion, with the host changing"], "method": "Plane-wave PAW DFT in our DFT code, on a free-standing monolayer that repeats only in its plane, with no symmetry and no vibrations. r²SCAN+rVV10 made 103 rough relaxations in a cell of 36 sites at one k-point, from different sites, remade bonds, random moves and net spins, and from the lowest neutral shapes among 120 relaxations in a learned potential. The search had no starts from the learned potential PET-MAD. In 3,051 other cases its starts gave a neutral form over 0.1 eV (4% of a typical gap) below the other first starts' in 1.0%, and such a form of another defect in 2.4%. That test covered only neutral states. r²SCAN+rVV10 relaxed the lowest few at each charge in the main cell of 108 sites at Γ, and HSE06, which has no dispersion here, relaxed the lowest few of those, and each charge's shape at the next. r²SCAN+rVV10 also tried HSE06's lowest. rev-vdW-DF2 relaxed only r²SCAN+rVV10's lowest, or failing that HSE06's. Each of these three functionals has its own lattice, which is held. Forces were brought under 0.025 eV/Å. The charges from −2 to +2 were tried. The screened hybrid is a single point on HSE06's structure. It is r²SCAN with a share of exact exchange that follows the sheet's calculated screening, from 5% at short range to 100% at long range. Spin–orbit coupling is only in the values that name it, which are single points with any moment along the normal. Each listed charge's lowest state in the main cell was tested by our DFT code's search for lower electronic states. A charged cell is corrected to a lone defect by our own form of the dielectric-slab correction (after Komsa and others, Phys. Rev. X 4, 031044), with r²SCAN+rVV10's static polarisabilities and the far atoms' potentials.", "lab_check_and_known_error": "This kind missed its lab check for levels, sites and ionisation energies, and passed it for the type of doping. The levels were measured by tunnelling in Mo and W dichalcogenides on substrates, while these sheets are free, and are themselves uncertain by 0.1 to 0.35 eV. With spin–orbit shifts added, HSE06's one-electron levels missed 21 measured depths by 0.30 eV on average (14% of the gap, against a mark of 10%), mostly by being shallower, and ordered 87% of clearly different pairs rightly. Its charge transition levels missed 12 by 0.29 eV (15%), the screened hybrid's by 0.27 (14%), and both ordered only 55% rightly. HSE06 had the measured type of doping in 24 of 26 cases, and the site, shape or spin in 10 of 14, some of them measured on thicker crystals, and two hosts' ionisation energies missed by 3% on average. Before doubtful measurements were set aside those were 25 of 29, 10 of 15 and, for three hosts, 6%. No formation energy was checked against a measurement. In r²SCAN+rVV10, and mostly in Mo and W dichalcogenides, a cell about twice as large moved formation energies and levels by 0.02 eV on average (under 1% of the mean energy or gap), though a shallow carrier's can move by 0.2. In that functional VASP repeated 49 formation energies to 0.02 eV on average (0.7% of their mean size), and 99 levels to under 0.01 eV (0.3% of the gap). In 59 cases from across this kind, a search with three times the starts found an HSE06 state that was over 0.1 eV lower (4% of a typical gap) at 10 of 195 charges, by up to 0.85 eV, though at none in a Mo or W dichalcogenide.", "definitions": "A defect counts as named while its guests stay near their sites and no other atom leaves its own by most of a bond. Other defects of the same atoms, such as swaps, weren't searched in full. Charge transition levels are thermodynamic, between the lowest shapes and spins found at each charge, and include the weakly screened energy of charging a sheet in vacuum. Of the band gaps, only the screened hybrid's and G₀W₀'s have that energy too, so a level just beyond another method's edge (a negative depth) can be inside a free sheet's gap. The screened hybrid's depths can be a few tenths of an eV too large, as its gap is mostly wider than G₀W₀'s and lacks spin–orbit coupling. A substrate or a dielectric would narrow the gap, and make donors and acceptors shallower. A carrier spreads over the cell if its mean weight on the outer half of the atoms is over 60% of that on all. A charge that is only such a carrier isn't counted, and a method that doesn't hold a charge has no value for its levels. A defect that is positive at mid-gap acts as a donor, and one that is negative as an acceptor, while a neutral one may still be a deep trap. There two charges are given where a level lies within 0.1 eV, and a neutral defect's spread carrier counts as given up. The screening length is 2π times the in-plane polarisability. One-electron levels are Kohn–Sham eigenvalues above that method's valence band, aligned by the far atoms with no charge correction. They're among the ten bands on either side of the last filled one, less those that spread over the cell. Without spin or spin–orbit coupling each holds two electrons. HSE06's solid reservoirs have r²SCAN+rVV10's cells, which are scaled to its own minimum unless they hold layers, chains or molecules. In a limit that is rich in one of the host's elements, the monolayer sets the other's, and no further compound is considered. A method in which the monolayer is unstable against its elements has no such limits. Heights count from the bent sheet, and nearest atoms are in Å from the defect's middle, with z along the normal. Moments are Hirshfeld's. A small v is a vacancy.", "notes": ["This semiconducting 2H form of WTe₂ is metastable. In r²SCAN+rVV10 the 1T′ monolayer is 0.12 eV lower for each formula unit.", "At the charge +2, r²SCAN+rVV10 didn't hold a further hole at the defect.", "In r²SCAN+rVV10 the level to the charge +1 lies well inside the valence band, and isn't listed.", "In HSE06 the level to the charge -2 lies well inside the conduction band, and isn't listed.", "In the screened hybrid the charge -1 is stable over less than 0.15 eV, which is within the method's error."], "host_values": {"lattice_constants_Å": {"HSE06": [3.52], "r²SCAN+rVV10": [3.538], "rev-vdW-DF2": [3.541]}, "bonds_in_HSE06_Å": {"W–Te": [2.71]}, "band_gap_eV": {"HSE06": 1.53, "screened hybrid": 1.9, "r²SCAN+rVV10": 1.18, "rev-vdW-DF2": 1.1, "r²SCAN+rVV10 with spin–orbit coupling": 0.86, "G₀W₀ from r²SCAN, on HSE06's structure": 1.71}, "valence_band_from_the_vacuum_eV": {"HSE06": -5.0, "screened hybrid": -5.2, "r²SCAN+rVV10": -4.88, "rev-vdW-DF2": -4.9, "r²SCAN+rVV10 with spin–orbit coupling": -4.59}, "static_screening_length_in_r²SCAN+rVV10_Å": 61.4, "carriers_trapped_by_the_perfect_sheet": {"about": "In the same cells and methods, the sheet with no defect was searched for a pair of holes or of electrons that traps itself, from joined atoms and broken bonds, and in HSE06 for a single carrier, from a few distortions. A positive depth means that they are lower trapped than in the band, and a negative one that the state is metastable. No barrier to trapping was calculated, and none of this was checked against a measurement.", "states": [{"carriers": "an electron", "structure_in_HSE06": "No bond is made or broken. The largest moment is 0.49 μB, on W.", "transition": "(0/-1)", "below_the_conduction_band_eV": {"HSE06": -0.28, "screened hybrid": -0.08}}]}, "formation_energy_eV_per_formula_unit": {"HSE06": -0.39, "r²SCAN+rVV10": 0.01, "rev-vdW-DF2": 0.06}}, "formation_energy_when_neutral_eV": {"from O₂ gas and solid Te (P3_121)": {"HSE06": -2.46, "r²SCAN+rVV10": -3.4, "rev-vdW-DF2": -3.56}, "on the two limits": "They are lower bounds, since a guest's own compounds with the host's elements may form first, which can raise them by several eV.", "W-rich, with O from O₂ gas": {"HSE06": -2.65}, "Te-rich, with O from O₂ gas": {"HSE06": -2.46}}, "charge_with_the_Fermi_level_at_mid_gap": {"HSE06": "0", "screened hybrid": "0", "r²SCAN+rVV10": "0", "rev-vdW-DF2": "0"}, "charges_stable_within_the_gap": {"HSE06": [0], "screened hybrid": [0, -1]}, "charge_transition_levels": [{"transition": "(0/-1)", "caution": "Some of these results are doubtful; see the notes after them.", "from_the_vacuum_eV": {"HSE06": -3.44, "screened hybrid": -3.41, "r²SCAN+rVV10": -3.5}, "above_the_valence_band_eV": {"HSE06": 1.56, "screened hybrid": 1.79, "r²SCAN+rVV10": 1.37}, "below_the_conduction_band_eV": {"HSE06": -0.03, "screened hybrid": 0.11, "r²SCAN+rVV10": -0.2}, "notes_on_the_results": {"caution": ["In the screened hybrid the perfect sheet's own level for trapped electrons is deeper than this one or within 0.2 eV of it, so in this step the defect holds them little better, if at all."]}}], "agreement_of_the_methods": "HSE06, r²SCAN+rVV10 and rev-vdW-DF2 agree on the sign of the formation energy from the elements, and span 1.10 eV, or 31% of the largest. HSE06, screened hybrid, r²SCAN+rVV10 and rev-vdW-DF2 agree on its charge at mid-gap. From the vacuum, the 3 functionals' (0/-1) levels span 0.09 eV, or 6% of HSE06's gap.", "states": [{"charge": 0, "method": "HSE06", "net_spin_μB": 0, "structure": "One O lies in the sheet's middle plane, in a hollow, with 3 W at 2.01 (×2) and 2.08 Å. One O lies 0.93 Å inwards and 0.13 Å sideways from a site of Te, with 3 W at 2.01 and 2.13 (×2) Å.", "Bader_charges_e": ["O -1.23", "O -1.17"], "one_electron_levels_in_the_gap_eV": {"HSE06": [], "r²SCAN+rVV10 with spin–orbit coupling": []}, "nearest_atoms": ["O 0.00 1.08 -0.06", "O 0.00 -1.08 0.79", "W -1.65 -0.07 -0.10", "W 1.65 -0.07 -0.10", "W 0.00 -2.85 -0.16", "W 0.00 3.16 -0.04", "Te -1.82 2.06 1.77", "Te 1.82 2.06 1.77", "Te -1.86 2.11 -1.84", "Te 1.86 2.11 -1.83", "Te 0.00 -1.02 -2.20", "Te 3.41 -0.95 1.76", "Te -3.41 -0.95 1.76", "Te -1.69 -3.91 1.70", "Te 1.69 -3.91 1.70", "W 3.49 -2.95 -0.07", "W -3.49 -2.94 -0.07", "W -3.59 3.13 -0.02", "W 3.59 3.13 -0.02"]}, {"charge": -1, "method": "HSE06", "net_spin_μB": 1, "structure": "One O lies in the sheet's middle plane, in a hollow, with 3 W at 2.00 (×2) and 2.08 Å. One O lies 0.89 Å inwards and 0.22 Å sideways from a site of Te, with 3 W at 2.00 and 2.12 (×2) Å. Of the host's atoms, these have drawn together: W–W from 3.52 to 3.12 Å.", "largest_moments_μB": ["W 0.76", "W 0.18", "W 0.07"], "Bader_charges_e": ["O -1.24", "O -1.17"], "one_electron_levels_in_the_gap_eV": {"HSE06": ["0.75: up, filled, 74% on W, 22% on Te", "0.25: down, filled, 64% on W, 34% on Te"]}, "charge_correction_eV": 0.68, "nearest_atoms": ["O 0.03 1.09 -0.09", "O -0.03 -1.09 0.80", "W 1.59 -0.13 -0.15", "W -1.62 -0.05 -0.13", "W 0.05 -2.84 -0.18", "W 0.08 3.17 -0.06", "Te -1.73 2.08 1.76", "Te -1.78 2.14 -1.88", "Te 1.97 2.07 1.67", "Te 2.03 2.13 -1.78", "Te 0.03 -1.02 -2.25", "Te -1.61 -3.90 1.69", "Te 1.78 -3.85 1.68", "Te 3.54 -0.87 1.64", "Te -3.34 -0.94 1.75", "W -3.42 -2.93 -0.09", "W -3.48 3.15 -0.03", "W 3.62 -2.95 -0.09"], "next_states_found": [{"higher_by_eV": {"HSE06": 0.06}, "net_spin_μB": 1, "structure": "One O lies in the sheet's middle plane, in a hollow, with 3 W at 2.02 (×2) and 2.08 Å. One O lies 0.96 Å inwards and 0.11 Å sideways from a site of Te, with 3 W at 1.99 and 2.12 (×2) Å."}]}], "lowest_neutral_shapes_of_the_search": [{"method": "r²SCAN+rVV10, roughly, in the small cell", "above_the_lowest_eV": 0.0, "net_spin_μB": 0, "structure": "One O lies in the sheet's middle plane, in a hollow, with 3 W at 2.01 (×2) and 2.09 Å. One O lies 0.90 Å inwards and 0.13 Å sideways from a site of Te, with 3 W at 2.01 and 2.14 (×2) Å."}, {"method": "r²SCAN+rVV10, roughly, in the small cell", "above_the_lowest_eV": 0.91, "net_spin_μB": 0, "structure": "One O lies 0.86 Å inwards and 0.23 Å sideways from a site of Te, with 3 W at 2.02 (×2) and 2.08 Å. One O lies 1.75 Å from the sheet's middle plane, bridging two atoms, with 1 Te at 1.94 Å and 1 W at 1.97 Å. Of the host's atoms, these have drawn together: W–W from 3.54 to 3.04 Å, W–W from 3.54 to 3.12 Å and W–W from 3.54 to 3.18 Å. Of the host's atoms, these have drawn apart: Te–W from 2.72 to 3.44 Å."}, {"method": "r²SCAN+rVV10, roughly, in the small cell", "above_the_lowest_eV": 1.38, "net_spin_μB": 0, "structure": "One O lies 0.85 Å inwards from a site of Te, with 3 W at 2.06 (×2) and 2.08 Å. One O lies 1.59 Å beyond the sheet's outer plane of atoms, in line with a site of Te along the normal, with 1 Te at 1.83 Å. Of the host's atoms, these have drawn together: W–W from 3.54 to 3.12 Å and W–W from 3.54 to 3.16 Å (×2)."}], "run_times": ["r²SCAN+rVV10 single point in our DFT code (36 atoms): 15 s on 4 vCPUs (AMD EPYC).", "r²SCAN+rVV10 rough relaxations of the search, up to eight in turn, in our DFT code, 17 runs (37 atoms): 99 to 1,220 s each on 4 vCPUs (AMD EPYC 9755).", "relaxations with a learned potential, and not DFT (37 atoms): 3 s on one shared H100.", "r²SCAN+rVV10 single point in our DFT code, 4 runs (108 to 109 atoms): 69 to 242 s each on 16 vCPUs (AMD EPYC, AMD EPYC 9755).", "r²SCAN+rVV10 relaxation in our DFT code, 18 runs (109 atoms): 163 to 676 s each on 16 vCPUs (AMD EPYC 9755, Intel Xeon 6975P-C, Intel Xeon Platinum 8488C).", "HSE06 single point in our DFT code (108 atoms): 20 s on one H200.", "HSE06 relaxation in our DFT code, 7 runs (109 atoms): 16 to 41 s each on one H100.", "HSE06 search for a lower electronic state in our DFT code, 5 runs (109 atoms): 82 to 448 s each on one H100.", "r²SCAN+rVV10 search for a lower electronic state in our DFT code, 2 runs (109 atoms): 810 to 928 s each on 16 vCPUs (AMD EPYC 9755, Intel Xeon 6975P-C).", "screened hybrid single point in our DFT code (108 atoms): 39 s on one H200.", "screened hybrid single point with a search for a lower electronic state in our DFT code, 3 runs (109 atoms): 65 to 214 s each on one H100.", "rev-vdW-DF2 single point in our DFT code (108 atoms): 44 s on 16 vCPUs (AMD EPYC).", "rev-vdW-DF2 relaxation with a search for a lower electronic state in our DFT code, 3 runs (109 atoms): 202 to 801 s each on 16 vCPUs (AMD EPYC 9755).", "r²SCAN+rVV10 spin–orbit single point in our DFT code (108 atoms): 17 s on one H200.", "r²SCAN+rVV10 spin–orbit single point with a search for a lower electronic state in our DFT code, 2 runs (109 atoms): 26 to 68 s each on one H100."]}